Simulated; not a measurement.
{"conductor": "TaN (WC type)", "space_group": "P-6m2 (187)", "shape": "a free-standing (11-20) film", "atoms_in_the_bare_cut's_repeat": "Ta5N5", "nominal_thickness_nm_at_r²SCAN's_lattice": 0.73, "series": ["The (11-20) films of TaN (WC type)", "Conductors' bare films of about 0.7 nm in thickness"], "about": "The ballistic conductance counts the channels that are open along the current, with the atoms at rest. It's the most that this perfect periodic structure could pass, with ideal contacts, and isn't a resistivity: a real line conducts far less once it's longer than a mean free path, and roughness can scatter its surface's states most.", "method": "Plane-wave PAW DFT in VASP, in r²SCAN, PBEsol and RPBE, at 450 eV, with the datasets N and Ta_pv, about 15 Å of vacuum and no dipole correction. The structure is r²SCAN's, and in PBEsol and RPBE it's scaled evenly to that method's own bulk volume, without being relaxed again. The self-consistent run, which gives the work function, has a Gaussian smearing of 0.06 eV, and k-points that span 60 Å or more. In its fixed potential we took the bands and their slopes at 759 k-points in r²SCAN, on a mesh that is 2 times as fine near the Fermi level. Our own script then continued each level linearly across its cell of that mesh, found the chemical potential at 300 K, and averaged the number of open channels over the electrons' energies. The bulk's values are calculated likewise, along the same direction. The nominal thickness is that of a layer that holds the conductor's atoms at the bulk's mean volume for an atom. The excess energy is at 0 K, over as much of the bulk crystal as its atoms make. 1 fΩ m² is 10⁻¹⁵ Ω m², and one quantum is 77.5 µS.", "structure_found_by": "It's a flat cut through the crystal. It keeps r²SCAN's bulk lattice along its plane, in the shortest repeat. PBEsol relaxed all its atoms, both as cut and from a shaken start with no symmetry. The shaken one ended no lower, to within 5 meV, so r²SCAN then relaxed the other. Longer repeats and other packings weren't searched, so it needn't be the lowest form, and a real film might reconstruct or break up. r²SCAN's relaxation has 0.1 eV of smearing, and k-points that span 40 Å or more. With those it also tried a start with parallel moments and one with mixed signs. The cell is 0.117 eV lower with moments, so it was relaxed again with them, and the other methods start from those. Each method's final run also started from larger moments, whose state is taken, with no further relaxation, if it's over 3 meV lower. Another magnetic order may be lower still.", "tests": "Our sums gave free electrons' exact conductance within 1% in one, two and three dimensions, but they can miscount at a node or a small gap, usually upwards, unless the mesh there is very fine. Several metals' bulk conductances are within about 1% of those that a second code, our DFT code, gave by another method, and CoSi's and CuAl2's within 3%. A finer mesh moved most tested bulks' by at most about 1%. In seven films, of Cu, Ru, Mo, NiAl, MoP, CoSi and NbAs, a cutoff of 600 eV, 5 Å more vacuum, denser k-points or a finer mesh for the bands moved r²SCAN's conductance by at most 1.1%, its excess energy by 0.4% and its work function by 0.03 eV (0.7%). ", "lab_check": "The conductance hasn't been checked against measurements. The work functions missed our check, on 24 clean faces of ten elements, in films of 1.5 nm or more, against Derry, Kern and Worth's recommended values (as arXiv:1902.07811 quotes them). On average r²SCAN's were 0.28 eV (5.9%) off, PBEsol's 0.20 eV (4.2%) and RPBE's 0.41 eV (8.7%), mostly too low, where our mark was 5%. Their changes between faces were 38 to 43% off, against a mark of 35%, though about 89% had the right sign.", "doubts": ["Some of these results are doubtful; see the notes after them."], "results": {"r²SCAN": {"ballistic_conductance_along": {"[0001]": {"in_quanta_of_2e2_over_h_per_nm_of_width": 4.88, "per_area_of_the_cross_section_per_fOhm_m2": 0.515, "the_bulk's_per_fOhm_m2": 0.0236, "over_the_bulk's": 21.8, "quanta_with_the_chemical_potential_shifted_by_eV": {"-0.2": 4.66, "-0.1": 5.29, "+0.1": 5.3, "+0.2": 4.16}, "percent_in_the_up_spin": 50, "conductivity_over_the_bulk's_if_all_states_had_one_lifetime": 23.3}, "[1-100]": {"in_quanta_of_2e2_over_h_per_nm_of_width": 1.21, "per_area_of_the_cross_section_per_fOhm_m2": 0.128, "the_bulk's_per_fOhm_m2": 0.0358, "over_the_bulk's": 3.57, "quanta_with_the_chemical_potential_shifted_by_eV": {"-0.2": 2.39, "-0.1": 2.12, "+0.1": 1.33, "+0.2": 1.4}, "percent_in_the_up_spin": 49, "conductivity_over_the_bulk's_if_all_states_had_one_lifetime": 1.12}}, "density_of_states_at_the_chemical_potential_per_eV_and_atom_of_the_conductor": 0.322, "the_bulk's_density_of_states": 0.0277, "work_function_eV": 4.33, "excess_energy_eV_per_atom": 0.615, "excess_energy_per_nominal_surface_J_m2": 3.36, "moments_in_the_atoms'_spheres_muB": {"least": -0.37, "most": 0.38, "sum": 0.01}}, "PBEsol": {"lengths_scaled_by": 0.9952, "ballistic_conductance_along": {"[0001]": {"in_quanta_of_2e2_over_h_per_nm_of_width": 5.71, "per_area_of_the_cross_section_per_fOhm_m2": 0.605, "the_bulk's_per_fOhm_m2": 0.032, "over_the_bulk's": 18.9, "quanta_with_the_chemical_potential_shifted_by_eV": {"-0.2": 6.08, "-0.1": 6.72, "+0.1": 5.95, "+0.2": 6.55}, "percent_in_the_up_spin": 50, "conductivity_over_the_bulk's_if_all_states_had_one_lifetime": 18.5}, "[1-100]": {"in_quanta_of_2e2_over_h_per_nm_of_width": 2.07, "per_area_of_the_cross_section_per_fOhm_m2": 0.219, "the_bulk's_per_fOhm_m2": 0.0464, "over_the_bulk's": 4.72, "quanta_with_the_chemical_potential_shifted_by_eV": {"-0.2": 2.14, "-0.1": 3.01, "+0.1": 1.88, "+0.2": 2.82}, "percent_in_the_up_spin": 50, "conductivity_over_the_bulk's_if_all_states_had_one_lifetime": 1.91}}, "density_of_states_at_the_chemical_potential_per_eV_and_atom_of_the_conductor": 0.39, "the_bulk's_density_of_states": 0.0345, "work_function_eV": 4.49, "excess_energy_eV_per_atom": 0.627, "excess_energy_per_nominal_surface_J_m2": 3.45, "moments_in_the_atoms'_spheres_muB": {"least": -0.14, "most": 0.14, "sum": 0.0}}, "RPBE": {"lengths_scaled_by": 1.0087, "ballistic_conductance_along": {"[0001]": {"in_quanta_of_2e2_over_h_per_nm_of_width": 4.83, "per_area_of_the_cross_section_per_fOhm_m2": 0.505, "the_bulk's_per_fOhm_m2": 0.028, "over_the_bulk's": 18.0, "quanta_with_the_chemical_potential_shifted_by_eV": {"-0.2": 5.78, "-0.1": 5.72, "+0.1": 4.1, "+0.2": 4.52}, "percent_in_the_up_spin": 50, "conductivity_over_the_bulk's_if_all_states_had_one_lifetime": 18.9}, "[1-100]": {"in_quanta_of_2e2_over_h_per_nm_of_width": 1.1, "per_area_of_the_cross_section_per_fOhm_m2": 0.115, "the_bulk's_per_fOhm_m2": 0.0413, "over_the_bulk's": 2.78, "quanta_with_the_chemical_potential_shifted_by_eV": {"-0.2": 3.01, "-0.1": 2.45, "+0.1": 0.966, "+0.2": 1.6}, "percent_in_the_up_spin": 50, "conductivity_over_the_bulk's_if_all_states_had_one_lifetime": 0.795}}, "density_of_states_at_the_chemical_potential_per_eV_and_atom_of_the_conductor": 0.333, "the_bulk's_density_of_states": 0.034, "work_function_eV": 4.24, "excess_energy_eV_per_atom": 0.526, "excess_energy_per_nominal_surface_J_m2": 2.82, "moments_in_the_atoms'_spheres_muB": {"least": -0.3, "most": 0.3, "sum": 0.0}}, "PBEsol+SOC": {"no_result": "It's magnetic in PBEsol, and we added spin–orbit coupling only where there are no moments."}}, "agreement_on_the_conductance_per_area": {"[0001]": {"range_across_methods_as_percent_of_their_mean": 19, "it_is": "above the bulk's in every method"}, "[1-100]": {"range_across_methods_as_percent_of_their_mean": 68, "it_is": "above the bulk's in every method"}}, "inside_the_film": {"about": "In r²SCAN. The shares of the conductance along [0001] weigh each state by its projections on the atoms' spheres, which favour d orbitals.", "layers": 5, "spacings_of_the_top_layers_in_the_bulk_and_here_A": [[1.469, 1.334], [1.469, 1.492], [1.469, 1.493]], "percent_of_the_conductance_by_layer_from_the_top": [["TaN", 30.9], ["TaN", 15.0], ["TaN", 8.6], ["TaN", 15.0], ["TaN", 30.5]]}, "structure_in_r²SCAN": {"repeat_A": [[2.8862, 0.0, 0.0], [0.0, 5.0874, 0.0]], "currents'_directions": {"[0001]": [1.0, 0.0, 0.0], "[1-100]": [0.0, 1.0, 0.0]}, "atoms_A": [["N", 1.443, 3.5, 7.656], ["Ta", 0.0, -0.113, 7.591], ["N", 1.443, 0.862, 8.964], ["Ta", 0.0, 2.547, 8.951], ["N", 1.443, 3.361, 10.451], ["Ta", 0.0, 0.002, 10.45], ["N", 1.443, 0.862, 11.935], ["Ta", 0.0, 2.547, 11.95], ["N", 1.443, 3.502, 13.245], ["Ta", 0.0, -0.112, 13.309]], "their_moments_muB": [0.0, -0.37, 0.0, -0.04, 0.0, 0.0, 0.0, 0.05, 0.0, 0.37]}, "notes_on_the_results": {"doubts": ["It has moments in r²SCAN, unlike the bulk in these runs. r²SCAN tends to overestimate a metal's moments, so they may be too large or spurious.", "The methods differ by over half on the largest moment, which is part of their spread.", "In r²SCAN and RPBE the conductance changes by over half within 0.1 eV of the chemical potential, so a small error in the levels would move it much."]}, "run_times": ["r²SCAN relaxation of a bulk crystal, in VASP, 2 runs (2 atoms): 12 to 44 s each on 16 vCPUs (AMD EPYC, Intel Xeon).", "r²SCAN bands of a bulk crystal, in VASP (2 atoms): 494 s on 16 vCPUs (AMD EPYC).", "PBEsol relaxation of a bulk crystal, in VASP, 2 runs (2 atoms): 13 to 15 s each on 16 vCPUs (Intel Xeon).", "PBEsol bands of a bulk crystal, in VASP (2 atoms): 133 s on 16 vCPUs (Intel Xeon).", "RPBE relaxation of a bulk crystal, in VASP, 2 runs (2 atoms): 20 to 30 s each on 16 vCPUs (AMD EPYC).", "RPBE bands of a bulk crystal, in VASP (2 atoms): 160 s on 16 vCPUs (AMD EPYC).", "PBEsol bands with spin–orbit coupling of a bulk crystal, in VASP (2 atoms): 772 s on 16 vCPUs (AMD EPYC).", "PBEsol relaxation of a film, in VASP, 2 runs (10 atoms): 203 to 240 s each on 16 vCPUs (AMD EPYC, Intel Xeon).", "r²SCAN relaxation of a film, in VASP, 2 runs (10 atoms): 349 to 1,854 s each on 16 vCPUs (AMD EPYC, Intel Xeon).", "r²SCAN single point of a film, in VASP, 3 runs (10 atoms): 325 to 715 s each on 16 vCPUs (AMD EPYC, Intel Xeon).", "r²SCAN bands of a film, in VASP (10 atoms): 6,223 s on 16 vCPUs (Intel Xeon).", "r²SCAN single point of a bulk crystal, in VASP (2 atoms): 107 s on 16 vCPUs (AMD EPYC).", "PBEsol bands of a film, in VASP (10 atoms): 971 s on 16 vCPUs (AMD EPYC).", "PBEsol single point of a film, in VASP (10 atoms): 310 s on 16 vCPUs (AMD EPYC).", "PBEsol single point of a bulk crystal, in VASP (2 atoms): 25 s on 16 vCPUs (Intel Xeon).", "RPBE bands of a film, in VASP (10 atoms): 2,687 s on 16 vCPUs (Intel Xeon).", "RPBE single point of a film, in VASP (10 atoms): 240 s on 16 vCPUs (AMD EPYC).", "RPBE single point of a bulk crystal, in VASP (2 atoms): 40 s on 16 vCPUs (Intel Xeon)."]}